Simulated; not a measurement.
{"formula": "GeF2", "space_group": "Pnma", "property": "Seebeck coefficient against doping and temperature", "of": {"carriers": "electrons"}, "method": {"name": "Boltzmann equation at a constant relaxation time, on r²SCAN's bands with spin–orbit coupling and without rVV10", "program": "The DFT code and BoltzTraP2 26.3.1", "known_error": "In our only tests with gaps over 1 eV in r²SCAN, on three oxides and TiCoSb, whose gaps reach 2.2 eV, it fell short of all 14 measured coefficients, typically by a third. Our checks add no k-points between the lines that a note describes, so a value can occasionally be off by several times what they show, above all where many bands cross near an edge, as in a supercell."}, "notes": ["Each mass is that of one parabolic band with as many electrons and the same conductivity or Seebeck coefficient.", "The values without an axis are for grains of all orientations side by side.", "While one sign of carrier conducts, the coefficient depends on how the relaxation time changes with energy, and not on its length. The second set of values has scattering in proportion to the density of states, which in doped crystals missed measurements by more, nearly always falling short, and sometimes had the wrong sign.", "The highest power factor is sought among the dopings of 10¹⁷ to 10²¹ per cm³ that give the coefficient the carriers' own sign, and leave the Fermi level within 0.5 eV of the gap.", "Doping only moves the Fermi level in the static crystal's bands, which is crude at 10²¹ per cm³. Phonon drag and polarons are left out, and whether the crystal can be so doped or so heated isn't calculated.", "The remaining notes are on the crystal's structure and ground state.", "The gap of a halide in r²SCAN+rVV10 is typically 25 to 35% too narrow, by our tests."], "caution": "The crystal's structure or ground state is in some doubt; see the notes after the results.", "structure": {"cell": {"a": 8.271, "b": 5.224, "c": 4.285}, "sites": [["Ge", "4c", 0.1131, 0.25, 0.2612], ["F", "4a", 0, 0, 0], ["F", "4c", 0.2781, 0.25, 0.9819]], "relaxed_in": "r²SCAN+rVV10", "starting_structure": "a calculated one from the Materials Project"}, "values": {"net_doping_per_cm3": [1e+18, 1e+19, 1e+20, 1e+21], "seebeck_coefficient_microvolt_per_K": {"300 K": [-559, -361, -175, -49], "600 K": [-648, -450, -256, -92], "900 K": [-699, -501, -305, -128]}, "seebeck_coefficient_with_scattering_by_density_of_states_microvolt_per_K": {"300 K": [-514, -318, -138, -28], "600 K": [-601, -403, -211, -56], "900 K": [-650, -451, -256, -82]}, "seebeck_coefficient_by_axis_microvolt_per_K": {"a": {"300 K": [null, null, -179, -53], "600 K": [-654, -456, -262, -97], "900 K": [-708, -509, -313, -136]}, "b": {"300 K": [-557, -360, -173, -46], "600 K": [-644, -446, -252, -86], "900 K": [-693, -495, -299, -120]}, "c": {"300 K": [-558, -361, -175, -49], "600 K": [-648, -450, -256, -95], "900 K": [-702, -504, -308, -132]}}, "conductivity_over_relaxation_time_1e18_per_ohm_m_s": {"300 K": [0.028, 0.28, 2.8, 27], "600 K": [0.028, 0.28, 2.8, 26], "900 K": [0.027, 0.27, 2.7, 25]}, "conductivity_over_relaxation_time_by_axis_1e18_per_ohm_m_s": {"a": {"300 K": [null, null, 1.6, 17], "600 K": [0.017, 0.17, 1.7, 17], "900 K": [0.017, 0.17, 1.7, 16]}, "b": {"300 K": [0.038, 0.38, 3.8, 34], "600 K": [0.036, 0.36, 3.6, 33], "900 K": [0.034, 0.34, 3.4, 31]}, "c": {"300 K": [0.031, 0.31, 3.1, 29], "600 K": [0.03, 0.3, 3.0, 29], "900 K": [0.029, 0.29, 2.9, 28]}}, "fermi_level_above_the_conduction_band_bottom_eV": {"300 K": [-0.1, -0.04, 0.03, 0.21], "600 K": [-0.26, -0.14, -0.01, 0.2], "900 K": [-0.44, -0.26, -0.07, 0.18]}, "conductivity_mass_in_electron_masses": {"300 K": [0.99, 0.99, 0.99, 1.1], "600 K": [1.0, 1.0, 1.0, 1.1], "900 K": [1.1, 1.1, 1.1, 1.1]}, "seebeck_mass_in_electron_masses": {"300 K": [1.7, 1.7, 1.7, 1.6], "600 K": [1.6, 1.6, 1.6, 1.6], "900 K": [1.6, 1.6, 1.6, 1.6]}, "highest_power_factor_over_relaxation_time_1e10_W_per_m_K2_s": {"300 K": 9.1, "600 K": 24, "900 K": 41}, "doping_at_that_power_factor_per_cm3": {"300 K": 2e+20, "600 K": 5e+20, "900 K": 8e+20}, "seebeck_coefficient_at_that_power_factor_microvolt_per_K": {"300 K": -134, "600 K": -139, "900 K": -146}, "gap_of_these_bands_eV": 4.5}, "ground_state": {"method": "r²SCAN+rVV10", "program": "dft", "energy_above_hull_meV_per_atom": 28, "magnetic_order": "none"}, "notes_on_the_results": {"notes": ["The bands have a gap of 4.50 eV, against a gap of 4.51 eV without spin–orbit coupling.", "Within 0.3 eV of their bottom, the conduction bands have minima at a point near k = (0, 0.32, 0) (2 valleys). Here k is in the reciprocal axes of the conventional cell. Valleys with a barrier of under 15 meV between them count as one. Where two bands cross, the interpolation can make the crossing look like a valley.", "The sums count the calculated bands' states within 1.2 eV of the band edges, with BoltzTraP2's limit on the Fermi function's argument (fd._FD_XMAX) set to 60. For the second set, our script finds the mean squared velocity at each energy in bins of 0.005 meV, on up to eight randomly shifted k-meshes.", "BoltzTraP2 interpolated the bands from 650 k-points that symmetry leaves distinct, and misses further points near the edges by about 1 meV. The crystal's lattice planes lie up to 8.3 Å apart, so each k-point near a band edge was put on a line of 12 across the zone, at right angles to those planes. As a check, the sums were repeated with lines of half as many, and with a Fourier series that is smoother from one line to the next, each time with other random shifts. That changes the given tables of Seebeck coefficients and conductivities by 4% or less, with a coefficient's size taken as at least 86 μV/K and at most 500. Any that it changes by over 5%, or doesn't give, is null, as is an axis's coefficient wherever its conductivity is. So is any mass or power factor that rests on one, or itself changes by over 10%, or whose best doping isn't settled.", "The remaining notes are on the crystal's structure and ground state.", "Another structure of this formula, a measured one (COD 1528938) in space group P2_12_12_1, lies 7 meV per atom below the crystal."]}, "run_times": {"this_property": ["r²SCAN single point, 2 runs (12 atoms): 7 s (48 k-points) and 12 s (210 k-points) on 4 vCPUs (AMD EPYC).", "r²SCAN single point with band energies, 2 runs (12 atoms, 48 k-points): 7 s (bands at 18 k-points) and 12 s (bands at 67 k-points) on 4 vCPUs (AMD EPYC).", "r²SCAN+SOC single point with band energies, 3 runs (12 atoms, 48 k-points): from 9 s (bands at 48 k-points) to 30 s (bands at 195 k-points) on 16 vCPUs (AMD EPYC), summing to 51 s.", "r²SCAN+SOC single point with band energies, 2 runs (12 atoms, 48 k-points, bands at 203 k-points): 46 to 63 s each on 16 vCPUs.", "BoltzTraP2, band interpolation and Boltzmann transport, 3 runs (12 atoms, 8 bands): from 19 s (379 irreducible k-points) to 25 s (650 irreducible k-points) on 4 vCPUs (AMD EPYC), summing to 65 s.", "BoltzTraP2, band interpolation and search for valleys (12 atoms, 8 bands, 250 irreducible k-points): 3 s on 4 vCPUs (AMD EPYC).", "Together these used 50 vCPU-minutes."]}}